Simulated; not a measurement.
{"fragment": "Al(Me-amd)(C2H5)2", "formula": "AlC8H19N2", "abbreviations": {"Me-amd": "N,N'-dimethylacetamidinate, C4H9N2"}, "face": "θ-CuAl₂(001)", "about": "Part of a network of reactions for the thermal atomic layer deposition of CuAl2 on itself. The slab was cut from the crystal at rev-vdW-DF2's lattice (a = 6.044, c = 4.870 Å), and is 7.1 Å thick, with its lowest 55% of atoms held and Al outermost. In rev-vdW-DF2 it had the lowest surface energy of 29 endings of 9 low-index faces that aren't polar, each in its smallest cell, at chemical potentials midway between those of the film's equilibria with its two neighbouring solids. In rev-vdW-DF2's tests of this slab with Cl, CO and an adatom, a finer k-mesh than the energies' moved an energy of adsorption by up to 0.07 eV (5.8%), a wider cell (where the site was the same) by 0.02 eV (1.8%), and more held layers by 0.10 eV (8.0%), where the percentages are of those energies' mean size. The film is taken to be this form of the crystal, though it may grow in another, or be amorphous.", "method": "Plane-wave PAW DFT. rev-vdW-DF2 made the structures and vibrations, from starts that learned potentials proposed, and r²SCAN+rVV10, optB88-vdW and RPBE are single points on those structures. optB88-vdW is close kin to rev-vdW-DF2, so their agreement shows little, and RPBE has no dispersion, so it binds large fragments too weakly. A star marks what is adsorbed. Each fragment is alone in its cell on a clean face, where a film that grows is crowded and rough. Energies are electronic, with no zero-point energy unless they say so. The slab is Al80Cu30, with its lowest 60 atoms held, in a cell of 1.83 nm² by 27.5 Å, with a dipole correction. Its k-mesh is 2×2 shifted for structures and 3×3 for energies, which are extrapolated from a Gaussian smearing of 0.2 eV. Each energy had a search for lower electronic states. rev-vdW-DF2's also tested for a magnet, and the other methods have spin only where it found one. Free molecules and solids were relaxed in rev-vdW-DF2 too, in cells and meshes of their own, and each method has one cutoff for them and the slab. Atoms count as bonded within 1.22 times the sum of their covalent radii plus 0.1 Å, and hollows of different stacking aren't told apart. Wavenumbers are with the slab held still, so by the reduced mass the stretch of a bond to one of its atoms is too low, by up to about half where that atom is much the lighter.", "search": "The learned potential PET-MAD relaxed 112 starts, which were made by docking it at random sites. It then tried 96 changes to the lowest. Another learned potential relaxed 144 more starts. DFT relaxed 4 of the proposed structures.", "known_errors": ["Against 9 binding energies of H, O and small molecules on Ru, Rh and Ir, derived from measurements, the mean absolute error was 0.33 eV (29% of the mean size) in rev-vdW-DF2, 0.49 (43%) in r²SCAN+rVV10, 0.33 (29%) in optB88-vdW and 0.29 (25%) in RPBE. In rev-vdW-DF2, all of them were too strong. RPBE's error is mostly that of NH₃ and two alkanes, which it binds too weakly or not at all. In rev-vdW-DF2, 7 differences between them of over 0.2 eV (0.61 on average) were 25% off, and 100% had the right sign. So rev-vdW-DF2 missed our pass mark (0.2 eV and 25%, with differences under 50% off and 85% right in sign). Trends between faces are barely tested. No measured case had a halogen, a precursor or a large ligand, or was on Mo or a compound.", "In all 26 whole reactions that were checked against tabulated enthalpies (of metal halides, carbonyls and RuO₄), all four methods put the way from the gaseous precursor to the film too far uphill, by a mean 1.6 to 1.9 eV a molecule (47% to 57% of the mean size). Their spread doesn't show this error, and how it's shared among the steps is unknown.", "A random 75 early fragments were searched again, about three times as hard and from another seed. In rev-vdW-DF2 that found a state over 0.1 eV lower (3% of a mean formation energy) in 6 of them, by at most 0.8 eV. The larger ones among them had had about 50 to 65 starts on PET-MAD, where later ones have 112."], "first_starts_that_became_something_else_on_PET-MAD": {"Al(Me-amd)(C2H5)* + C2H5*": 16}, "adsorption_energy_eV": {"reaction": "Al(Me-amd)(C2H5)2(g) → Al(Me-amd)(C2H5)2*", "rev-vdW-DF2": -1.79, "r²SCAN+rVV10": -2.0, "optB88-vdW": -1.95, "RPBE": 0.08, "range": "2.08 eV, 143% of their mean size (0.21 eV without RPBE)", "signs": "differ, but only by RPBE's"}, "formation_energy_eV": {"reaction": "Al(solid) + 8 CH4(g) + 2 NH3(g) → Al(Me-amd)(C2H5)2* + 9.5 H2(g)", "rev-vdW-DF2": 4.35, "r²SCAN+rVV10": 5.01, "optB88-vdW": 3.87, "RPBE": 7.64, "range": "3.77 eV, 72% of their mean size (1.14 eV without RPBE)", "signs": "agree"}, "desorption": {"about": "Whole, by detailed balance with an ideal gas, assuming that every collision sticks with no barrier, on 15 sites a nm². It may react sooner. The adsorbate's atoms vibrate harmonically on a rigid slab, with imaginary modes and those under 50 cm⁻¹ raised to that, which understates the entropy of what is loosely bound.", "°C": [200, 300, 400], "rev-vdW-DF2_zero_point_change_on_adsorbing_eV": 0.03, "free_energy_of_adsorption_at_10_Pa_eV": {"rev-vdW-DF2": [-0.07, 0.29, 0.64], "r²SCAN+rVV10": [-0.28, 0.08, 0.44], "optB88-vdW": [-0.23, 0.13, 0.49]}, "log10_rate_constant_per_s": {"rev-vdW-DF2": [3.1, 6.3, 8.5], "r²SCAN+rVV10": [0.8, 4.5, 7.0], "optB88-vdW": [1.4, 4.9, 7.4], "range": [2.3, 1.8, 1.5]}, "unbound_at_this_structure_or_too_weakly_bound_for_a_rate_in": ["RPBE"]}, "in_rev-vdW-DF2": {"bonded": "N to 1 Al (×2); C to 1 Al", "bonds_to_the_slab_Å": {"N20–Al(s)": [2.0], "C21–Al(s)": [2.11], "N26–Al(s)": [1.95]}, "own_bonds_Å": {"Al1–C2": 1.99, "C2–C5": 1.54, "Al1–C9": 1.98, "C9–C12": 1.54, "Al1–N20": 1.98, "C16–N20": 1.48, "Al1–C21": 2.51, "N20–C21": 1.54, "C21–C22": 1.53, "Al1–N26": 1.98, "C21–N26": 1.54, "N26–C27": 1.48}, "bader_charge_e": -1.67, "bader_charges_e": {"Al1": 2.32, "C2": -0.63, "C5": 0.03, "C9": -0.66, "C12": 0.02, "C16": 0.29, "N20": -1.46, "C21": -0.12, "C22": -0.0, "N26": -1.48, "C27": 0.3}, "work_function_eV": {"clean": 4.06, "with_it": 3.85}, "largest_move_of_a_slab_atom_Å": 0.61, "wavenumbers_cm-1": "34 47 60 68 81 97 105 124 148 163 188 205 207 219 224 238 245 251 266 294 316 336 340 355 414 488 505 530 556 577 615 629 658 721 738 877 901 919 936 969 975 989 1014 1042 1064 1068 1099 1104 1127 1156 1161 1182 1204 1220 1349 1355 1364 1376 1390 1394 1399 1416 1422 1435 1437 1440 1447 1448 1451 1454 1461 2861 2865 2892 2894 2898 2908 2919 2931 2943 2947 2962 2966 2969 2969 2987 2995 2997 3000 3003", "poses_and_their_eV_above_it_on_the_structures_mesh": [["N to 1 Al (×2); C to 1 Al", 0.0], ["N to 1 Al (×2); C to 1 Al", 0.02]], "structure_Å": "Al1 0.00 0.00 3.18; C2 0.12 -0.50 5.11; H3 0.52 -1.51 5.28; H4 -0.92 -0.55 5.49; C5 0.91 0.51 5.95; H6 1.96 0.58 5.62; H7 0.49 1.52 5.87; H8 0.93 0.25 7.02; C9 -0.49 1.91 3.03; H10 -0.40 2.31 2.00; H11 0.26 2.48 3.61; C12 -1.90 2.22 3.57; H13 -2.13 3.30 3.55; H14 -2.68 1.71 2.99; H15 -2.01 1.88 4.62; C16 -1.76 -2.31 2.82; H17 -2.73 -1.79 2.88; H18 -1.94 -3.26 2.29; H19 -1.43 -2.53 3.84; N20 -0.81 -1.44 2.09; C21 0.58 -2.04 1.84; C22 0.94 -3.18 2.80; H23 0.88 -2.90 3.86; H24 1.97 -3.53 2.59; H25 0.28 -4.04 2.63; N26 1.44 -0.78 2.07; C27 2.73 -0.95 2.78; H28 3.42 -1.63 2.25; H29 3.22 0.03 2.84; H30 2.58 -1.33 3.80; Al(s) -1.58 -0.91 0.33; Al(s) 0.65 -2.93 -0.07; Al(s) 1.64 -0.04 0.27"}, "run_times": ["a search for a fragment's poses with the learned potential PET-MAD (140 atoms): 1,531 s on 16 vCPUs (AMD EPYC).", "relaxations with a learned potential, and not DFT (140 atoms): 39 s on one shared H100.", "rev-vdW-DF2 relaxation of a slab, 5 runs (110 to 140 atoms): 31 to 1,440 s each on 16 vCPUs (AMD EPYC, Intel Xeon).", "rev-vdW-DF2 single point on a slab, with a search for lower electronic states, 3 runs (110 to 140 atoms): 26 to 293 s each on 16 vCPUs (AMD EPYC).", "r²SCAN+rVV10 single point on a slab, with a search for lower electronic states, 2 runs (110 to 140 atoms): 165 to 187 s each on 16 vCPUs (AMD EPYC).", "optB88-vdW single point on a slab, with a search for lower electronic states, 2 runs (110 to 140 atoms): 61 to 72 s each on 16 vCPUs (AMD EPYC).", "RPBE single point on a slab, with a search for lower electronic states, 2 runs (110 to 140 atoms): 47 to 111 s each on 16 vCPUs (AMD EPYC).", "rev-vdW-DF2 force constants of an adsorbate by finite differences in the DFT code, 5 runs (140 atoms): 758 to 1,231 s each on 16 vCPUs (AMD EPYC, Intel Xeon)."]}